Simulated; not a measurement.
{"formula": "Rb2WI2Cl4", "space_group": "I4/mmm", "property": "band gap", "method": {"name": "HSE06, without phonons or spin–orbit coupling", "program": "dft", "known_error": "In our one test on a magnet of a 4d or 5d metal HSE06's gap was about 2 eV wider than the measured one, and in 44 magnetic insulators of 3d metals it missed by 0.7 eV on average."}, "notes": ["Whether the gap is direct is judged in the zone of the magnetic cell, which is twice as large as the crystal's primitive cell and folds its bands.", "Spin–orbit coupling, which is left out, may narrow this gap.", "In our tests on 207 iodides, it took 0.2 eV off the gap in the median, and up to 0.5.", "An atomic sphere holds only a third to three quarters of a 4d or 5d ion's spin.", "The remaining notes are on the crystal's structure and ground state.", "The magnetic orders were compared without spin–orbit coupling, which is strong on W, and can change which is lowest.", "r²SCAN+U+rVV10 can choose the wrong magnetic order, or give one to a crystal that really has none."], "caution": "The crystal's structure or ground state is in some doubt; see the notes after the results.", "values": {"band_gap_eV": 1.4, "gap_type": "direct", "least_direct_gap_eV": 1.4, "band_gap_with_spin_orbit_eV": null, "sizes_of_the_largest_moments_within_atomic_spheres_μB": {"W": 1.21}}, "structure": {"cell": {"a": 7.385, "c": 10.744}, "sites": [["Rb", "4d", 0, 0.5, 0.25], ["W", "2a", 0, 0, 0], ["I", "4e", 0, 0, 0.2604], ["Cl", "8h", 0.2282, 0.2282, 0]], "relaxed_in": "r²SCAN+U+rVV10 (U = 3 eV on W)", "starting_structure": "a calculated one from the Alexandria database"}, "ground_state": {"method": "r²SCAN+U+rVV10", "program": "dft", "energy_above_hull_meV_per_atom": 17, "band_gap_eV": 1.54, "band_gap_with_spin_orbit_eV": 1.32, "magnetic_order": "antiferromagnetic"}, "notes_on_the_results": {"notes": ["HSE06 with spin–orbit coupling isn't set up here for magnets. The change that the coupling makes in r²SCAN+U+rVV10 would leave a gap of 1.18 eV, but what it does to this partly filled shell there needn't hold in HSE06.", "The remaining notes are on the crystal's structure and ground state.", "The gap in r²SCAN+U+rVV10 may be too narrow, but a U on Mo or W can also open a gap in a crystal that is really a metal."]}, "run_times": {"this_property": ["HSE06 single point with band energies (18 atoms, 18 k-points, bands at 4 k-points, spin-polarised): 52 s on 16 vCPUs (Intel Xeon).", "HSE06 single point with band energies (18 atoms, 18 k-points, bands at 4 k-points, spin-polarised): 49 s on 32 vCPUs (Intel Xeon).", "PBEsol+U single point, 2 runs (18 atoms, 4 k-points, spin-polarised): 11 to 12 s each on 4 vCPUs (Intel Xeon).", "PBEsol+U search for the lowest filling of the orbitals (18 atoms, 4 k-points, spin-polarised, light settings): 71 s on 4 vCPUs (Intel Xeon).", "Together these used 46 vCPU-minutes."]}}